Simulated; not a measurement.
{"formula": "AlSbSe3", "space_group": "Cmc2_1", "property": "band gap under pressure", "method": {"name": "r²SCAN+rVV10, from cells of slightly less and more volume with the shape and atoms relaxed, at 0 K", "program": "dft", "known_error": "In our tests of r²SCAN on nine mostly stiff crystals without moments, the gap's dE/d ln V was on average 1.0 eV from the measured one and its dE/dP 7 meV per GPa, though a soft crystal's error per GPa can be many times that."}, "notes": ["Its molecules, chains or layers are only weakly bound to one another, so the modulus, and any slope per GPa, is rough.", "The slopes leave out spin–orbit coupling, which can change them.", "The remaining notes are on the crystal's structure and ground state.", "The gap in r²SCAN+rVV10 is typically 20 to 30% too narrow, by our tests.", "With spin–orbit coupling a gap in r²SCAN+rVV10 is usually too narrow, so it needn't be nearer the real one than the gap without."], "caution": "Some of these results are doubtful; see the notes after them.", "structure": {"cell": {"a": 3.969, "b": 21.925, "c": 6.336}, "sites": [["Al", "4a", 0, 0.1111, 0], ["Sb", "4a", 0, 0.3423, 0.0627], ["Se", "4a", 0, 0.0859, 0.3596], ["Se", "4a", 0, 0.2091, 0.8424], ["Se", "4a", 0, 0.4365, 0.3355]], "relaxed_in": "r²SCAN+rVV10", "starting_structure": "a calculated one from the Alexandria database"}, "values": {"gap_slope_with_pressure_meV_per_GPa": -77.7, "gap_slope_with_log_volume_eV": 2.04, "least_direct_gap_slope_with_log_volume_eV": 2.1, "hydrostatic_bulk_modulus_GPa": 26.2}, "ground_state": {"method": "r²SCAN+rVV10", "program": "dft", "energy_above_hull_meV_per_atom": 32, "band_gap_eV": 1.63, "band_gap_with_spin_orbit_eV": 1.5, "magnetic_order": "none"}, "notes_on_the_results": {"notes": ["With 2% less and more volume (steps of 0.02 in ln V), and the shape and atoms relaxed, the pressure changes by +0.58 and −0.47 GPa, which is a bulk modulus of 26.2 GPa. Each 1% of volume changes a by 0.15%, b by 0.71% and c by 0.14%.", "The r²SCAN+rVV10 gap changes by −41 meV when squeezed and by +40 meV when stretched, so dE/d ln V is 2.04 eV and dE/dP is −77.7 meV per GPa.", "The least direct gap changes by −41 meV when squeezed and by +43 meV when stretched, so its dE/d ln V is 2.10 eV and its dE/dP is −80.1 meV per GPa.", "In this method a strain lowers the structure's energy, so it is mechanically unstable, and these results are for it with its symmetry kept."]}, "run_times": {"this_property": ["r²SCAN+rVV10 relaxation in a fixed cell, 6 runs (10 atoms, 144 k-points): from 17 s (3 steps) to 43 s (7 steps) on 16 vCPUs (AMD EPYC), summing to 2.8 min.", "r²SCAN+rVV10 single point with band energies, 3 runs (10 atoms, 36 k-points, bands at 35 k-points): 20 to 21 s each on 4 vCPUs (AMD EPYC), summing to 61 s.", "Together these used 49 vCPU-minutes."]}}